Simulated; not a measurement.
{"title": "A matched pair for the selective deposition of HfO₂: HfCl₄, with AcOH as the inhibitor, on Cu(111) and on HfO₂", "precursor": "HfCl₄ [hafnium tetrachloride]", "inhibitor": "AcOH [acetic acid]", "co-reactant": "H₂O [water]", "series": ["Selective deposition: each precursor, after AcOH [acetic acid], on two surfaces. The first is bare Cu(111), and the second is amorphous HfO₂ with 6.7 OH per nm²", "Selective deposition: HfCl₄ [hafnium tetrachloride], after each inhibitor, on two surfaces. The first is bare Cu(111), and the second is amorphous HfO₂ with 6.7 OH per nm²", "Selective deposition: HfCl₄ [hafnium tetrachloride], after AcOH [acetic acid], on two surfaces. The first is bare Cu(111), and the second is each member in turn"], "method": "Plane-wave PAW DFT, on periodic slabs. Learned potentials quenched any glass and proposed the poses and paths, and r²SCAN+rVV10 refined the lowest, so it gives the structures, bond lengths and charges. The other functionals' energies are single points on those structures, with hybrids only where the slab has a gap. A lower pose or path may exist, and only a few sorts of first reaction were searched. On a layer those were up to three sorts at what is left of the surface, and one attack on the inhibitor.", "known_errors": "Such calculations failed our test of whether they predict a measured selectivity. A kinetic rule, which we fixed beforehand, turned their energies into a call of growth on one surface, on the other, or with no selectivity. It was right for 22 of 50 published cases (44%), where always saying “no selectivity” is right for 25. Of the 25 selective cases it got 6 and had 3 backwards, and it called 9 of the other 25 selective. Where all the functionals agreed it was right for 19 of 38. On 24 further cases it got 11, as does that same guess. This tests the slabs, the energies and that rule together, and says nothing of any one energy's accuracy. The simpler comparisons of rates that are given here weren't tested themselves, and neither they nor the methods' agreement should be read as a forecast of whether or where a film grows. Each surface is one small, ideal patch, which is taken to stay as it is. A rate is that of the most reactive site that was found, however scarce, so a face with few such sites can seem as reactive as one with many. Steps, grain boundaries, dirt, later reactions, the precursor's decomposition in the gas and the growth of nuclei are left out, so a ratio of first steps' rates isn't a film's selectivity. This method's transition states missed our check against measurements: r²SCAN+rVV10 put 18 of 19, mostly of small molecules on silicon and metals, lower against the gas than experiments do, and was off by 0.38 eV on average (76% of their mean size, or 3.7 decades in a rate at 250 °C), and rev-vdW-DF2 by 0.30 eV (59%). A second check judged r²SCAN+rVV10's mean errors by pass marks that we fixed beforehand. Its measurements are mostly of small molecules, and its desorptions mostly of weakly bound ones, near 200 K. The 55 free-energy barriers to desorption from metals were 22% off, mostly too high, which passes, but is no better than guessing one value for all (rev-vdW-DF2 was 30% off, mostly too low, and misses). Without Au and Ag r²SCAN+rVV10's error is 32%, which would miss. The 31 on bare oxides and graphite were 18% off, which passes (rev-vdW-DF2 was 29% off, and misses). The 20 prefactors of desorption were 1.5 decades off, mostly too high, which only just passes, but is no better than guessing one value for all. The 16 free-energy barriers to a first reaction on metals were 26% off, mostly too low, which misses (rev-vdW-DF2 was 26% off, mostly too low, and misses). The 14 free-energy barriers to a layer's decomposition on metals were 51% off, mostly too high, which misses, and is no better than guessing one value for all (rev-vdW-DF2 was 50% off, and misses). The worst was four times too high, in a perfect layer that left its fragments no free site, and 3 more layers gave no value. The 10 chances that a precursor reacts at a collision were 4.2 decades off, too high in 8, which misses, and is no better than guessing one value for all (rev-vdW-DF2 was 4.0 decades off, too high in 8, and misses). About half of those references are our estimates from the dose that saturates a face, whereas the calculation is for its best site. The 12 chances that H₂ or CH₄ reacts at a collision with a metal were 1.6 decades off, too high in 12, which passes (rev-vdW-DF2 was 1.0 decades off, too high in 10, and passes). The 43 full layers' densities were 27% off, which misses. On metals the outcome was right for 42 of 43 molecules that react on heating, and 18 of 27 that leave whole, which misses. Another 5 of its slowest cases hadn't ended. No rate was checked for a precursor of Mo, Ru or Hf, on a native oxide, or for any precursor on a layer.", "definitions": "Energies are electronic ones, in eV, with no zero-point term. A binding energy, a top and a reaction energy count from the surface and the molecule apart, and are negative where they lie lower. A reaction's top is its highest saddle, or what stands in for one, and its products may lie higher still. Its barrier is that top above the whole molecule's bound state, as it's given. No barrier was searched between that state and the gas or a path's start, so the desorption barrier is taken as the binding's size. A reaction's values are those of the site where its path was followed, and its product may lie lower at another. A table of the fastest reaction's rates takes each method's own fastest at each temperature. But on a layer each reaction's way in from the gas was followed too, and gives the top where it's the harder step. A layer's loss counts from the intact layer, with any co-reactant apart. It's that of one of the better-held molecules, so a weaker one may go sooner, and the last ones later. A method that has no value for it is given r²SCAN+rVV10's in the fates. Those and the uptakes are a freshly dosed layer's, before any co-reactant. A star marks what is bound to the surface, and ·H a molecule or ligand that has taken up a hydrogen.", "rates": {"about": "Rates are by transition-state theory, from each named method's energies on r²SCAN+rVV10's structures, with a value for each temperature. The spread is the range of the methods' logarithms. rev-vdW-DF2 and optB88-vdW are close kin, so their agreement shows little. Gases are ideal, with their translation, rigid rotation, symmetry number and spin. Calculated vibrations are r²SCAN+rVV10's harmonic ones, of the whole molecule and of the surface's light atoms that it engages. A small imaginary one counts as real, and any under 50 cm⁻¹ is raised to that. Vibrations from the clean face are r²SCAN+rVV10's harmonic ones for the same sort of state without the inhibitor, so they leave out any entropy that crowding takes. Estimated vibrations come from a rule of ours, which turns a gas's rigid motions into soft vibrations and is fitted to calculated ones, so their prefactors are only typical ones. On 919 calculated states, most of them outside that fit, it misses the free energy's thermal part by 12% on average (about 13-fold in a rate at 280 °C), and by far more with bulky ligands, so it's shifted to match a like calculated state where there is one. Every site is taken to cover 0.2 nm², to match the calculated one, to ignore its neighbours and to trap each molecule that strikes it while it's empty. Desorption follows from that by detailed balance. “At once” marks a constant over kT/h, about 10¹³ s⁻¹, where this theory fails and no spread is given. A reaction's rate is how fast an unreacted site is converted for good, if that were its only reaction. A product can fall back until its by-product leaves, or until a further step uses it up, which is assumed to take a second. Only the time that a site spends unreacted is counted, so a rate can exceed that step's. A reaction with no barrier, whose product lies below the bound molecule, is taken straight from the gas, with no wait as that molecule, so its rate is an upper limit. A layer's group that leaves as a molecule counts as lost only once it's in the gas. An H atom that splits off an arriving molecule on a metal is assumed not to return. The rate includes the wait for a molecule, so it can't exceed the collisions, and methods that all reach that limit may still differ on the barrier. Tunnelling, other conformers and a weakly bound molecule's free gliding are left out, so the spread isn't the whole error. These are single steps on an ideal face, and not rates of growth.", "celsius": [150, 250, 350], "pressures_Pa": {"precursor": 10, "inhibitor": 100, "co-reactant": 100}}, "surfaces": {"Cu(111)": {"is": "bare Cu(111)", "work_function_eV": {"r²SCAN+rVV10": 4.93}}, "HfO₂": {"is": "amorphous HfO₂ with 6.7 OH per nm²", "note": "This is one patch of 1.2 nm² of one glass, whose sites differ from each other and from other patches'.", "slab's_band_edges_from_the_vacuum_eV": {"r²SCAN+rVV10": {"highest_filled": -5.69, "lowest_empty": -1.4}, "HSE06-D3(BJ)": {"highest_filled": -6.39, "lowest_empty": -1.07}}}}, "precursor_on_the_clean_surfaces": {"Cu(111)": {"cell": "0.88 nm², 64 atoms before the gas, 4×4 k-points and 510 eV", "whole_molecule": {"held_by": "4 bonds between its Hf and the face's Cu and 3 bonds between its Cl and the face's Cu", "shortest_distances_Å": {"its Hf to the face's Cu": 2.51, "its Cl to the face's Cu": 2.43}, "its_most_stretched_bond": "Hf–Cl, by 8%", "bader_charge_of_the_bound_molecule_e": -0.3, "binding_energy_eV": {"r²SCAN+rVV10": -1.24, "rev-vdW-DF2": -0.72, "optB88-vdW": -0.78, "spread": "0.52 eV (42%)"}, "vibrations": "calculated", "desorption": {"log10_prefactor_per_second_at_250_C": 16.5, "log10_rate_constant_per_second": {"r²SCAN+rVV10": [3.0, 5.6, 7.4], "rev-vdW-DF2": [9.2, 10.6, 11.6], "optB88-vdW": [8.5, 10.1, 11.1], "spread": [6.2, 5.0, 4.2]}}}, "fastest_reaction_by_r²SCAN+rVV10_at_250_C": {"equation": "HfCl₄ → HfCl₃* + Cl*", "doubts": ["Some of these results are doubtful; see the notes after them."], "sort": "scission of its Hf–Cl bond", "lengths_at_its_top_Å": {"Hf–Cl, parting": 2.95}, "bader_charge_of_the_gas's_atoms_at_its_end_e": -0.21, "reaction_energy_eV": {"r²SCAN+rVV10": -1.19, "rev-vdW-DF2": -0.71, "optB88-vdW": -0.77, "spread": "0.48 eV (40%)"}, "vibrations": "calculated", "log10_prefactor_per_second_at_250_C": 12.8, "notes_on_the_results": {"doubts": ["By r²SCAN+rVV10 at 250 °C its product mostly falls back, so its rate rests on the assumed further step, and would be higher if that is quicker, as when its parts move apart on the metal or one of them desorbs."]}}}, "HfO₂": {"cell": "1.19 nm², 105 atoms before the gas, 1×1 k-points and 540 eV", "whole_molecule": {"held_by": "2 bonds between its Hf and the face's O, 1 bond between its Cl and the face's Hf and 2 hydrogen bonds between its Cl and the face's H", "shortest_distances_Å": {"its Hf to the face's O": 2.13, "its Cl to the face's Hf": 2.75, "its Cl to the face's H": 2.24}, "its_most_stretched_bond": "Hf–Cl, by 9%", "bader_charge_of_the_bound_molecule_e": -0.12, "binding_energy_eV": {"r²SCAN+rVV10": -2.85, "rev-vdW-DF2": -2.36, "optB88-vdW": -2.59, "HSE06-D3(BJ)": -3.03, "ωB97M-V": -3.01, "spread": "0.67 eV (24%)"}, "vibrations": "calculated", "desorption": {"log10_prefactor_per_second_at_250_C": 17.6, "log10_rate_constant_per_second": {"r²SCAN+rVV10": [-15.0, -8.7, -4.5], "rev-vdW-DF2": [-9.2, -4.1, -0.6], "optB88-vdW": [-11.9, -6.3, -2.5], "HSE06-D3(BJ)": [-17.2, -10.5, -6.0], "ωB97M-V": [-16.9, -10.3, -5.9], "spread": [8.0, 6.4]}}}, "fastest_reaction_by_r²SCAN+rVV10_at_250_C": {"equation": "O–H* + HfCl₄ → O–HfCl₃* + HCl", "sort": "exchange of its Cl with the face's O–H", "lengths_at_its_top_Å": {"O–H, parting": 1.39, "H–Cl, forming": 1.43, "Hf–O, forming": 1.88}, "reaction_energy_with_the_by_product_in_the_gas_eV": {"r²SCAN+rVV10": -1.53, "rev-vdW-DF2": -1.23, "optB88-vdW": -1.38, "HSE06-D3(BJ)": -1.68, "ωB97M-V": -1.65, "spread": "0.45 eV (29%)"}, "desorption_barrier_of_the_by_product_eV": {"r²SCAN+rVV10": 0.39, "rev-vdW-DF2": 0.37, "optB88-vdW": 0.41, "HSE06-D3(BJ)": 0.42, "ωB97M-V": 0.34, "spread": "0.08 eV (21%)"}, "vibrations": "calculated", "log10_prefactor_per_second_at_250_C": 12.5}, "other_reactions": [{"equation": "HfCl₄ → HfCl₃* + Cl*", "r²SCAN+rVV10": {"reaction_energy_eV": -2.65}, "notes_on_the_results": {"doubts": ["At 250 °C its product mostly falls back."]}}]}}, "inhibitor_on_the_clean_surfaces": {"Cu(111)": {"cell": "0.88 nm², 64 atoms before the gas, 4×4 k-points and 540 eV", "whole_molecule": {"held_by": "1 bond between its O and the face's Cu", "shortest_distances_Å": {"its O to the face's Cu": 2.08}, "bader_charge_of_the_bound_molecule_e": -0.03, "binding_energy_eV": {"r²SCAN+rVV10": -0.67, "rev-vdW-DF2": -0.47, "optB88-vdW": -0.52, "spread": "0.20 eV (30%)"}, "vibrations": "calculated", "desorption": {"log10_prefactor_per_second_at_250_C": 16.1, "log10_rate_constant_per_second": {"r²SCAN+rVV10": [9.0, 10.4, 11.3], "rev-vdW-DF2": [11.4, 12.3, 12.9], "optB88-vdW": [10.8, 11.8, 12.5], "spread": [2.4, 1.9, 1.6]}}}, "fastest_reaction_by_r²SCAN+rVV10_at_250_C": {"equation": "AcOH → OAc* + H*, by O–H scission", "doubts": ["Some of these results are doubtful; see the notes after them."], "sort": "scission of its O–H bond", "lengths_at_its_top_Å": {"O–H, parting": 1.51}, "bader_charge_of_the_gas's_atoms_at_its_end_e": -0.95, "reaction_energy_eV": {"r²SCAN+rVV10": -1.16, "rev-vdW-DF2": -0.72, "optB88-vdW": -0.79, "spread": "0.44 eV (38%)"}, "vibrations": "calculated", "log10_prefactor_per_second_at_250_C": 13.1, "notes_on_the_results": {"doubts": ["By r²SCAN+rVV10 at 250 °C its H could return within a second, so its rate holds only if that H is carried off."]}}, "other_reactions": [{"equation": "AcOH → C₂H₃O₂* + H*, by C–H scission", "r²SCAN+rVV10": {"reaction_energy_eV": -0.23}}]}, "HfO₂": {"cell": "1.19 nm², 105 atoms before the gas, 1×1 k-points and 540 eV", "whole_molecule": {"held_by": "1 bond between its O and the face's Hf and 1 hydrogen bond between its H and the face's O", "shortest_distances_Å": {"its O to the face's Hf": 2.34, "its H to the face's O": 1.51}, "its_most_stretched_bond": "O–H, by 7%", "bader_charge_of_the_bound_molecule_e": -0.03, "binding_energy_eV": {"r²SCAN+rVV10": -1.33, "rev-vdW-DF2": -1.14, "optB88-vdW": -1.29, "HSE06-D3(BJ)": -1.31, "ωB97M-V": -1.31, "spread": "0.19 eV (14%)"}, "vibrations": "calculated", "desorption": {"log10_prefactor_per_second_at_250_C": 17.5, "log10_rate_constant_per_second": {"r²SCAN+rVV10": [2.5, 7.3], "rev-vdW-DF2": [4.8, 7.2, 8.9], "optB88-vdW": [3.0, 5.8, 7.7], "HSE06-D3(BJ)": [2.8, 5.6, 7.5], "ωB97M-V": [2.7, 5.6, 7.5]}}}, "fastest_reaction_by_r²SCAN+rVV10_at_250_C": {"equation": "OH* + AcOH → OAc* + H₂O", "sort": "condensation of its O–H with the face's O–H group", "lengths_at_its_top_Å": {"O–H, parting": 1.2, "H–O, forming": 1.23, "Hf–O, forming": 2.49}, "reaction_energy_with_the_by_product_in_the_gas_eV": {"r²SCAN+rVV10": -0.66, "rev-vdW-DF2": -0.55, "optB88-vdW": -0.63, "HSE06-D3(BJ)": -0.63, "ωB97M-V": -0.67, "spread": "0.12 eV (18%)"}, "desorption_barrier_of_the_by_product_eV": {"r²SCAN+rVV10": 0.53, "rev-vdW-DF2": 0.41, "optB88-vdW": 0.46, "HSE06-D3(BJ)": 0.51, "ωB97M-V": 0.46, "spread": "0.12 eV (23%)"}, "vibrations": "calculated and estimated", "log10_prefactor_per_second_at_250_C": 13.1}, "other_reactions": [{"equation": "AcOH → OAc* + H*, by O–H scission", "r²SCAN+rVV10": {"reaction_energy_eV": -1.57}, "notes_on_the_results": {"doubts": ["No barrier was found.", "At 250 °C its product mostly falls back."]}}]}}, "inhibitor_layers": {"Cu(111)": {"form": "a layer of C₂H₃O₂ from AcOH, held by O–Cu bonds (AcOH → C₂H₃O₂* + ½ H₂)", "molecules_in_the_cell": 10, "molecules_per_nm2": 6.7, "height_Å": 4.5, "bonds_to_the_face": {"O–Cu": {"for_each_molecule": 2.2, "mean_Å": 2.01}}, "share_of_the_face_hidden_from_above": 0.97, "widest_opening_from_above_Å": 0.6, "widest_opening_with_one_missing_Å": 2.1, "energy_of_adding_the_first_eV": {"r²SCAN+rVV10": -0.81, "rev-vdW-DF2": -0.52, "optB88-vdW": -0.62, "spread": "0.29 eV (36%)"}, "loss_by_heat": {"equation": "C₂H₃O₂* → C₂H₃O* + O*", "doubts": ["An acid's layer on a metal may also decompose by C–H scission, which wasn't searched, and so may go far sooner than this.", "Some of these results are doubtful; see the notes after them."], "reaction_energy_eV": {"r²SCAN+rVV10": 2.23, "rev-vdW-DF2": 2.28, "optB88-vdW": 2.32, "spread": "0.09 eV (4%)"}, "vibrations": "calculated and estimated", "log10_rate_of_crossing_its_top_per_molecule_per_second": {"r²SCAN+rVV10": [-14.0, -8.8, -5.3], "rev-vdW-DF2": [-14.0, -8.8, -5.3], "optB88-vdW": [-14.5, -9.2, -5.6], "spread": [0.5, 0.4, 0.3]}, "notes_on_the_results": {"doubts": ["By r²SCAN+rVV10 at 250 °C its product mostly falls back, so its rate of crossing is an upper limit on its decomposing by this path.", "In C₂H₃O₂* → C₂H₃O* + O* nothing was followed to the gas. Its products lie where the path ended, which may be far above their lowest places. So the molecule may decompose nearly as fast as it crosses that top.", "At the top of C₂H₃O₂* → CH₃* + CO₂ one of the face's Cu atoms is pulled 3.0 Å out of it. The top's energy includes that, so it isn't the reaction's on a flat face."]}}, "loss_by_H₂O": {"equation": "C₂H₃O₂* + H₂O → AcOH + OH*", "doubts": ["Some of these results are doubtful; see the notes after them."], "reaction_energy_with_the_by_product_in_the_gas_eV": {"r²SCAN+rVV10": 0.68, "rev-vdW-DF2": 0.58, "optB88-vdW": 0.72, "spread": "0.14 eV (21%)"}, "vibrations": "calculated", "log10_rate_per_molecule_per_second": {"r²SCAN+rVV10": [-0.4, 0.9, 1.3], "rev-vdW-DF2": [-1.0, -0.6, -0.3], "optB88-vdW": [-1.1, -0.4, -0.1], "spread": [0.7, 1.5, 1.6]}, "notes_on_the_results": {"doubts": ["This is of H₂O's binding. The face has rearranged under the bound molecule, in that 2 of its Cu–O bonds parted. The binding includes that, and no barrier to it was searched for."]}}}, "HfO₂": {"height_Å": 2.2, "bonds_to_the_face": {"C–Hf": {"for_each_molecule": 0.2, "mean_Å": 2.74}, "O–Hf": {"for_each_molecule": 2.4, "mean_Å": 2.26}}, "share_of_the_face_hidden_from_above": 0.95, "widest_opening_with_one_missing_Å": 1.4, "energy_of_adding_the_first_eV": {"r²SCAN+rVV10": -0.66, "rev-vdW-DF2": -0.55, "optB88-vdW": -0.63, "HSE06-D3(BJ)": -0.63, "ωB97M-V": -0.67, "spread": "0.12 eV (18%)"}, "loss_by_H₂O": {"equation": "C₂H₃O₂* + H₂O → AcOH + OH*", "doubts": ["Where a top has no imaginary vibration, its softest one is taken as the reaction's.", "Some of these results are doubtful; see the notes after them."], "reaction_energy_with_the_by_product_in_the_gas_eV": {"r²SCAN+rVV10": 0.88, "rev-vdW-DF2": 0.72, "optB88-vdW": 0.86, "ωB97M-V": 0.97}, "vibrations": "calculated", "log10_rate_per_molecule_per_second": {"r²SCAN+rVV10": [-5.6, -4.2, -3.2], "rev-vdW-DF2": [-6.4, -4.9, -3.8], "optB88-vdW": [-5.7, -4.3, -3.3], "HSE06-D3(BJ)": [-6.5, -5.0, -3.9], "ωB97M-V": [-6.0, -4.5, -3.5], "spread": [0.9, 0.7]}, "notes_on_the_results": {"doubts": ["Another proposed path, which might be lower, came to nothing in DFT.", "Its top has no imaginary vibration among the atoms that were moved, so it's very flat, or needs more of the face to move.", "The layer is crowded, in that its weakest molecule gains 0.8 eV less than a lone one in r²SCAN+rVV10. Any one molecule's loss can relieve that, so a fast loss may only thin the layer."]}}, "notes_on_the_results": {"doubts": ["At 200 °C, with the inhibitor at 100 Pa and what it gives off at 0.1 Pa, this layer's free energy is about 0.3 eV a cell above that of a layer of 7 molecules, by r²SCAN+rVV10 and a lone molecule's thermal terms. So it would fill only with more of the inhibitor, or less of that gas."]}}}, "precursor_on_a_full_layer": {"Cu(111)": {"cell": "1.48 nm², with 178 atoms in the slab and its layer, 2×2 k-points and a cutoff of 540 eV", "doubts": ["Some of these results are doubtful; see the notes after them."], "whole_molecule": {"held_by": "bonding of its Hf to an inhibitor's O", "shortest_distances_Å": {"its Hf to an inhibitor's O": 2.02}, "height_of_its_Hf_above_the_undisturbed_layer's_highest_heavy_atom_Å": 2.2, "bader_charge_of_the_bound_molecule_e": -0.16, "binding_energy_eV": {"r²SCAN+rVV10": -1.05, "rev-vdW-DF2": -0.76, "optB88-vdW": -0.94, "spread": "0.29 eV (28%)"}, "vibrations": "estimated", "desorption": {"log10_prefactor_per_second_at_250_C": 16.8, "log10_rate_constant_per_second": {"r²SCAN+rVV10": [5.0, 7.3, 8.8], "rev-vdW-DF2": [8.5, 10.1, 11.2], "optB88-vdW": [6.3, 8.4, 9.7], "spread": [3.5, 2.8, 2.4]}}}, "other_reactions": [{"equation": "[C₂H₃O₂]* + HfCl₄ → Cl* + [C₂H₃O₂]HfCl₃*, where the inhibitor's group is in square brackets", "r²SCAN+rVV10": {"reaction_energy_eV": -1.38}, "notes_on_the_results": {"doubts": ["At 250 °C its product mostly falls back."]}}], "notes_on_the_results": {"doubts": ["The search moved inhibitors by up to 2.6 Å across the face, and the energies include that. No barrier to those moves was calculated, so the layer may block more than this shows."]}}, "HfO₂": {"cell": "1.19 nm², with 145 atoms in the slab and its layer, 1×1 k-points and a cutoff of 540 eV", "not_searched": ["The layer leaves no site for exchange of its Cl with the face's O–H.", "The products of an attack at the O that anchors the inhibitor, with a ligand going to the face's Hf didn't keep their bonds as DFT relaxed them."], "whole_molecule": {"held_by": "bonding of its Hf to an inhibitor's O", "shortest_distances_Å": {"its Hf to an inhibitor's O": 2.09}, "height_of_its_Hf_above_the_undisturbed_layer's_highest_heavy_atom_Å": 1.1, "bader_charge_of_the_bound_molecule_e": -0.1, "binding_energy_eV": {"r²SCAN+rVV10": -1.57, "rev-vdW-DF2": -1.36, "optB88-vdW": -1.55, "HSE06-D3(BJ)": -1.67, "ωB97M-V": -1.66, "spread": "0.31 eV (20%)"}, "vibrations": "estimated", "desorption": {"log10_prefactor_per_second_at_250_C": 18.6, "log10_rate_constant_per_second": {"r²SCAN+rVV10": [1.2, 4.5, 6.8], "rev-vdW-DF2": [3.6, 6.5, 8.4], "optB88-vdW": [1.4, 4.7, 6.9], "HSE06-D3(BJ)": [0.0, 3.6, 6.0], "ωB97M-V": [0.0, 3.6, 6.0], "spread": [3.6, 2.9, 2.4]}}}}}, "precursor_on_a_layer_with_one_molecule_missing": {"Cu(111)": {"cell": "1.48 nm², with 171 atoms in the slab and its layer, 2×2 k-points and a cutoff of 540 eV", "doubts": ["Some of these results are doubtful; see the notes after them."], "not_searched": ["The products of scission of its Hf–Cl bond didn't keep their bonds as DFT relaxed them."], "whole_molecule": {"held_by": "bonding of its Hf to an inhibitor's O and bonding of its Cl to the face's Cu", "shortest_distances_Å": {"its Cl to the face's Cu": 2.35, "its Hf to an inhibitor's O": 2.06}, "height_of_its_Hf_above_the_undisturbed_layer's_highest_heavy_atom_Å": 0.4, "bader_charge_of_the_bound_molecule_e": -0.04, "binding_energy_eV": {"r²SCAN+rVV10": -2.28, "rev-vdW-DF2": -1.82, "optB88-vdW": -2.08, "spread": "0.46 eV (20%)"}, "vibrations": "estimated", "desorption": {"log10_prefactor_per_second_at_250_C": 16.8, "log10_rate_constant_per_second": {"r²SCAN+rVV10": [-9.6, -4.6, -1.1], "rev-vdW-DF2": [-4.2, -0.1, 2.6], "optB88-vdW": [-7.2, -2.6, 0.5], "spread": [4.5, 3.7]}}}, "notes_on_the_results": {"doubts": ["The search moved inhibitors by up to 2.5 Å across the face, and the energies include that. No barrier to those moves was calculated, so the layer may block more than this shows."]}}, "HfO₂": {"cell": "1.19 nm², with 140 atoms in the slab and its layer, 1×1 k-points and a cutoff of 540 eV", "whole_molecule": {"held_by": "bonding of its Hf to an inhibitor's O and hydrogen bonding of its Cl to the face's H", "shortest_distances_Å": {"its Cl to the face's H": 2.47, "its Hf to an inhibitor's O": 2.06}, "height_of_its_Hf_above_the_undisturbed_layer's_highest_heavy_atom_Å": 0.2, "bader_charge_of_the_bound_molecule_e": -0.1, "binding_energy_eV": {"r²SCAN+rVV10": -1.65, "rev-vdW-DF2": -1.39, "optB88-vdW": -1.65, "HSE06-D3(BJ)": -1.79, "ωB97M-V": -1.81, "spread": "0.42 eV (25%)"}, "vibrations": "estimated", "desorption": {"log10_prefactor_per_second_at_250_C": 18.2, "log10_rate_constant_per_second": {"r²SCAN+rVV10": [-1.2, 2.5, 5.0], "rev-vdW-DF2": [1.9, 5.0, 7.1], "optB88-vdW": [-1.3, 2.4, 4.9], "HSE06-D3(BJ)": [-3.0, 1.1, 3.8], "ωB97M-V": [-3.1, 0.9, 3.7], "spread": [5.0, 4.1, 3.4]}}}, "other_reactions": [{"equation": "HfCl₄ → HfCl₃* + Cl*", "doubts": ["Some of these results are doubtful; see the notes after them."], "notes_on_the_results": {"doubts": ["No barrier was found.", "At 250 °C its product mostly falls back.", "That nothing hinders its way from the gas is the learned potential's finding alone.", "Other bonds changed too, or an inhibitor was pushed up, and the energies include that."]}}, {"equation": "[C₂H₃O₂]* + HfCl₄ → Cl* + [C₂H₃O₂]HfCl₃*, where the inhibitor's group is in square brackets", "doubts": ["Some of these results are doubtful; see the notes after them."], "notes_on_the_results": {"doubts": ["At 250 °C its product mostly falls back.", "Its saddle is so flat that the precursor's and the reacting atoms' vibrations show no unstable mode, so it may be only a shoulder.", "Other bonds changed too, or an inhibitor was pushed up, and the energies include that."]}}]}}, "comparison": {"about": "These are calculated steps on ideal slabs, and no forecast of whether or where a film grows, even where the methods agree. A rule that we built on such steps called 22 of 50 published cases of selective deposition rightly (44%), where always saying “no selectivity” gets 25. What follows comes from the same states as the rates above. The precursor's uptake is how often an empty site gains it for at least a second. Where the bound molecule stays that long, every collision is assumed to count, less any that a calculated saddle before that state turns back. Otherwise it's the collisions times the chance of its likeliest reaction that leaves its central atom there. It has a range where a product can fall back or carry that atom off, or where the whole molecule, if it ignored its neighbours, would fill most sites but leaves within a second, as the further step that uses that state up takes a second or no time. Where r²SCAN+rVV10 has a by-product leave within that second, its calculated exit is the further step, and gives no range. By our own criterion the inhibitor stays where a lone molecule takes the layer's form within 100 s at 100 Pa, and then can't return to the gas within a second. A form that loses an H to a metal, or an acidic one to a bare metallic nitride's N or a metal's adsorbed O (whose hop to the metal is assumed), stays instead unless it's over 0.2 eV uphill in free energy, with that H adsorbed or gone as H₂ at 0.1 Pa, and always where we lack the H's energy. The layer is then taken to be complete, unless heat removes one of its molecules, or takes one over the top of a scission on a metal (other than a β hydrogen's), within a second, which may only thin it, and the precursor then has no rate. Nor has it where a form that wouldn't last crosses such a top, or loses one of two fragments other than H, sooner than it returns to the gas. Otherwise, where no form stays the surface is taken to be clean, though a few molecules may still break there, and where only another form does, whose layer wasn't calculated, the precursor has no rate. A layer is full by our own cut-off on what a further molecule gains, and a missing molecule's site is as it was before the inhibitor came. Further bonds, cross-links and reactions of a molecule's leftover ligands are left out, and only a few sorts of loss were searched. A form that has given off a by-product is assumed not to return, though on a hydroxylated oxide it might, by taking a neighbouring OH's proton.", "the_inhibitor's_fate": {"Cu(111)": {"note": "These leave out a possible way of decomposing, which wasn't searched.", "r²SCAN+rVV10": ["stays", "stays", "stays"], "rev-vdW-DF2": ["stays", "stays", "stays but may not fill its layer"], "optB88-vdW": ["stays", "stays", "stays"]}, "HfO₂": {"note": "These leave out its decomposition, which has no calculated rate.", "r²SCAN+rVV10": ["stays but may not fill its layer", "stays but may not fill its layer", "stays but may not fill its layer"], "rev-vdW-DF2": ["stays but may not fill its layer", "stays but may not fill its layer", "stays but may not fill its layer"], "optB88-vdW": ["stays", "stays", "stays"], "HSE06-D3(BJ)": ["stays but may not fill its layer", "stays but may not fill its layer", "stays but may not fill its layer"], "ωB97M-V": ["stays but may not fill its layer", "stays but may not fill its layer", "stays"]}}, "log10_of_the_precursor's_uptake_on_Cu(111)_over_that_on_HfO₂": {"without the inhibitor": {"r²SCAN+rVV10": ["-3.0 to 0.0", "-5.5 to 0.0", "-7.2 to 0.0"], "rev-vdW-DF2": ["-8.8 to 0.0", "-10.2 to 0.0", "-11.1 to -0.1"], "optB88-vdW": ["-8.1 to 0.0", "-9.6 to 0.0", "-10.6 to 0.0"], "spread": [5.8, 4.7, 3.9]}}, "at_250_C": {"the inhibitor": "By r²SCAN+rVV10, on Cu(111) the inhibitor stays, and on HfO₂ it stays but may not fill its layer. On Cu(111) the layer's form lasts only if the H that it loses is carried off. On Cu(111) H₂O removes a better-held molecule of the layer in about 10^-1 s (C₂H₃O₂* + H₂O → AcOH + OH*, +0.7 eV). What that leaves can differ from the calculated gap. On Cu(111) the layer may decompose far sooner than calculated, by a scission that wasn't searched. On HfO₂ the full layer's free energy is about 0.3 eV a cell above that of 7 of its 8 molecules, with its by-product at 0.1 Pa, so it may not fill. On HfO₂ no rate is given for the layer's loss by heat. The film's own surface is like HfO₂, so in this model further doses of the inhibitor would fare on the film as they do there.", "without the inhibitor": "By r²SCAN+rVV10, on Cu(111) the precursor is taken up by reacting (HfCl₄ → HfCl₃* + Cl*), at about 10^-1 s⁻¹, or at about 10^4 s⁻¹ if that product, which can fall back, is used up at once. On HfO₂ the precursor binds by 2.8 eV and stays, and is assumed to be taken up at every collision, which is an upper limit, as any barrier on its way in is left out. Its calculated uptake is left undecided between the two by all 3 methods."}}, "run_times": {"about": "Measured hours of all the calculations that this pair draws on, most of which other records share. A card is a GPU.", "programs": ["dft", "dft", "PET-MAD-S 1.6.0", "dft-python", "simple-dftd3 1.7"], "r²SCAN+rVV10": {"core_hours": 1038.71}, "rev-vdW-DF2": {"core_hours": 162.92}, "optB88-vdW": {"core_hours": 172.06}, "HSE06-D3(BJ)": {"core_hours": 10.75, "card_hours": 0.26}, "ωB97M-V": {"core_hours": 39.81, "card_hours": 0.61}, "searches, and other runs": {"core_hours": 814.65, "card_hours": 0.34}}}